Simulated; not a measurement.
{"formula": "Tl9GdSe6", "space_group": "I4/m", "property": "electric field gradients and quadrupole couplings", "method": {"name": "r²SCAN+rVV10", "program": "dft", "known_error": "In our tests on 74 crystals, none a known magnet or with a U, 83 quadrupole couplings lay typically 10% from the measured ones, but small ones can be far off, and in four salts with nearly degenerate d orbitals Fe's Mössbauer splittings were mostly 1.6 to 3 times too large."}, "notes": ["The gradients are for atoms at rest. Vzz is the tensor's principal value of largest size. A coupling is the size of eQVzz/h, for the isotope's tabulated quadrupole moment Q (Stone, IAEA, INDC(NDS)-0833, 2021). A site's number counts its element's sites in the structure's order.", "Spin–orbit coupling is left out, which can move the gradients at and beside Tl and Gd. In our tests it moved some heavy elements' by next to nothing, and Bi's in Bi₂Se₃ by over half.", "The gradient at Gd is less sure than the known error says: in our tests on three metals, Gd's was 0.4 to 1.6 times the measured one.", "We haven't compared a gradient at Tl1 and Tl2 with measurement, so the known error doesn't cover it.", "The gradients are those of the magnetic state, whose order, uneven filling of the orbitals or slight distortion can give a site a gradient or an asymmetry that the structure's symmetry forbids. Where it makes a site's atoms differ, the largest is given. An NQR line leaves out the hyperfine field of that order, which would split it.", "The remaining notes are on the crystal's structure and ground state.", "Without spin–orbit coupling, a narrow gap in r²SCAN+rVV10 of a compound of Sb, Te, Hg or Tl can be too wide as well as too narrow.", "With spin–orbit coupling a gap in r²SCAN+rVV10 is usually too narrow, so it needn't be nearer the real one than the gap without.", "r²SCAN+rVV10 can choose the wrong magnetic order, or give one to a crystal that really has none."], "caution": "Some of these results are doubtful; see the notes after them.", "structure": {"cell": {"a": 8.461, "c": 12.811}, "sites": [["Tl", "2a", 0, 0, 0], ["Tl", "16i", 0.1469, 0.3476, 0.3436], ["Gd", "2b", 0, 0, 0.5], ["Se", "4e", 0, 0, 0.2741], ["Se", "8h", 0.1823, 0.3548, 0]], "relaxed_in": "r²SCAN+rVV10", "starting_structure": "a calculated one, made by putting other elements into a structure from the Materials Project or the Crystallography Open Database and relaxing it with the learned potential PET-OMat"}, "values": {"sites": {"Tl1": {"Vzz_1e21_V_per_m2": 3.04, "asymmetry": 0.0}, "Tl2": {"Vzz_1e21_V_per_m2": -14.4, "asymmetry": 0.44}, "Gd": {"Vzz_1e21_V_per_m2": -6.91, "asymmetry": 0.0, "Vzz_axis": "along c (towards a neighbouring Se)", "isotope": "155Gd", "quadrupole_coupling_size_MHz": 212, "highest_NQR_line_MHz": 106}, "Se1": {"Vzz_1e21_V_per_m2": -4.87, "asymmetry": 0.0}, "Se2": {"Vzz_1e21_V_per_m2": -5.95, "asymmetry": 0.85}}}, "ground_state": {"method": "r²SCAN+rVV10", "program": "dft", "energy_above_hull_meV_per_atom": 11, "magnetic_order": "ferromagnetic", "kind_of_order_is_decided_in_this_method": false}, "notes_on_the_results": {"notes": ["Where the asymmetry is near 1, Vzz's sign and axis say little.", "The remaining notes are on the crystal's structure and ground state.", "The magnetic order is undecided, since the lowest states are too close to rank with confidence. The spins lie 8.5 Å or more apart and hardly couple, so they would be paramagnetic at all but the lowest temperatures."]}, "run_times": {"this_property": ["r²SCAN+rVV10 single point with electric field gradients (16 atoms, 128 k-points, spin-polarised): 92 s on 16 vCPUs (Intel Xeon)."]}}